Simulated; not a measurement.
{"formula": "Y6Al2C", "space_group": "Fm-3m", "property": "electric field gradients and quadrupole couplings", "method": {"name": "r²SCAN", "program": "dft", "known_error": "In our tests on 74 crystals, 83 quadrupole couplings of various elements lay typically 10% from the measured ones, and within 25% four times in five, though small ones can be far off."}, "notes": ["The gradients are for atoms at rest. Vzz is the tensor's principal value of largest size."], "values": {"sites": {"Y": {"Vzz_1e21_V_per_m2": -11.2, "asymmetry": 0.0, "Vzz_axis": "along ⟨100⟩ (towards a neighbouring C)"}, "Al": {"Vzz_1e21_V_per_m2": 0.0}, "C": {"Vzz_1e21_V_per_m2": 0.0}}}, "structure": {"cell": {"a": 9.706}, "sites": [["Y", "24e", 0.2458, 0, 0], ["Al", "8c", 0.25, 0.25, 0.25], ["C", "4a", 0, 0, 0]], "relaxed_in": "r²SCAN", "starting_structure": "a calculated one from the Alexandria database"}, "ground_state": {"method": "r²SCAN", "program": "dft", "energy_above_hull_meV_per_atom": 30, "magnetic_order": "none"}, "notes_on_the_results": {"notes": ["Among the atoms of Y, Vzz lies along 3 different directions."]}, "run_times": {"this_property": ["r²SCAN single point with electric field gradients, 2 runs (9 atoms): 10 s (1,024 k-points) and 14 s (12×12×12 k-mesh) on 4 vCPUs (AMD EPYC)."]}}